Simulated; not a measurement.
{"formula": "BaLa2O4", "space_group": "Fd-3m", "property": "lattice thermal conductivity", "of": {"temperature_K": 300}, "method": {"name": "the phonons' Boltzmann equation with three-phonon, four-phonon and isotope scattering, and wave-like tunnelling between branches, on forces from r²SCAN", "program": "The DFT code, phono3py 4.13 and FourPhonon 1.3, with our own scripts for the force constants", "known_error": "In our test of r²SCAN near 300 K on 44 crystals that are bonded in three dimensions, it lay typically 13% above single crystals' measured values and 50% above polycrystals', and one in ten was off by a factor of 2."}, "notes": ["The crystal is taken as perfectly ordered, and any mixing of its elements on one kind of site, as in a solid solution, would usually lower the conductivity, and greatly if their masses differ widely.", "The conductivity is a mean over directions, for the perfect lattice as it is at 0 K, whether or not that survives to this temperature.", "The force constants were fitted to the forces in 44 randomly displaced supercells, with Born charges found by perturbation theory with r²SCAN.", "The strongest bonds set the cubic forces' share, which says little of a loosely held atom.", "The carriers' medians are weighted by the heat that each mode carries, and that of the free path needn't be the product of the other two. These medians follow whichever modes still carry the heat, so more scattering can raise them.", "Branches are counted from the lowest at each wavevector.", "The phonons' mesh has 729 wavevectors, and a listed mode's share of the heat is that of all its equivalent wavevectors together. The modes nearest Γ also stand for the longer waves that the mesh misses, so their shares, and those of the lowest frequencies, depend on the mesh.", "Tunnelling between branches is in the conductivity, and is left out of the shares of the heat and of the medians.", "The grains' walls are taken to scatter every phonon.", "Wavevectors q are in the reciprocal axes of the conventional cell.", "The remaining notes are on the crystal's structure and ground state.", "The gap in r²SCAN is typically 20 to 30% too narrow, by our tests."], "caution": "The crystal's structure or ground state is in some doubt; see the notes after the results.", "values": {"conductivity_W_per_m_K": 7.0, "isotopically_pure_conductivity_W_per_m_K": 7.1, "conductivity_in_100_nm_grains_W_per_m_K": 3.8, "frequency_below_which_heat_is_carried_in_100_nm_grains_cm-1": {"50%": 55, "90%": 132}, "percent_of_heat_by_the_lowest_three_branches_in_100_nm_grains": 63, "lattice_thermal_diffusivity_mm2_per_s": 4.0, "isochoric_heat_capacity_MJ_per_m3_K": 1.78, "heat_carriers": {"median_free_path_nm": 100, "median_speed_km_per_s": 2.2, "median_lifetime_ps": 32, "percent_of_heat_capacity_that_carries_half_the_heat": 0.82}, "frequency_below_which_heat_is_carried_cm-1": {"50%": 38, "90%": 109}, "percent_of_heat_by_frequency_cm-1": {"0 to 20": 17, "20 to 40": 34, "40 to 60": 23, "60 to 80": 10, "80 to 100": 4, "100 to 120": 5, "120 to 140": 2, "over 140": 5}, "percent_of_heat_by_branch": {"1": 27, "2": 30, "3": 22, "4": 2, "5": 3, "6": 1, "7 to 42": 14}, "modes_that_carry_the_most_heat": [{"branch": 3, "at": "q = (1/9, 1/9, 1/9)", "equivalent_wavevectors": 8, "frequency_cm-1": 31, "speed_km_per_s": 5.0, "lifetime_ps": 76, "percent_of_heat": 8.1}, {"branch": 1, "at": "q = (1/9, 1/9, 1/9)", "equivalent_wavevectors": 8, "frequency_cm-1": 13, "speed_km_per_s": 2.0, "lifetime_ps": 270, "percent_of_heat": 4.9}, {"branch": 2, "at": "q = (1/9, 1/9, 1/9)", "equivalent_wavevectors": 8, "frequency_cm-1": 13, "speed_km_per_s": 2.0, "lifetime_ps": 270, "percent_of_heat": 4.9}, {"branch": 3, "at": "q = (2/9, 0, 0)", "equivalent_wavevectors": 6, "frequency_cm-1": 33, "speed_km_per_s": 4.6, "lifetime_ps": 66, "percent_of_heat": 4.2}, {"branch": 3, "at": "q = (1/3, 1/9, 1/9)", "equivalent_wavevectors": 24, "frequency_cm-1": 56, "speed_km_per_s": 4.3, "lifetime_ps": 24, "percent_of_heat": 4.0}, {"branch": 1, "at": "q = (1/3, 1/9, 1/9)", "equivalent_wavevectors": 24, "frequency_cm-1": 27, "speed_km_per_s": 2.5, "lifetime_ps": 67, "percent_of_heat": 3.9}, {"branch": 2, "at": "q = (1/3, 1/9, 1/9)", "equivalent_wavevectors": 24, "frequency_cm-1": 28, "speed_km_per_s": 2.2, "lifetime_ps": 67, "percent_of_heat": 3.1}, {"branch": 1, "at": "q = (2/9, 0, 0)", "equivalent_wavevectors": 6, "frequency_cm-1": 18, "speed_km_per_s": 2.5, "lifetime_ps": 140, "percent_of_heat": 2.8}], "heat_capacity_weighted_anharmonic_linewidth_percent_of_frequency": 2.9, "cubic_forces_at_classical_thermal_displacements_percent_of_harmonic": 16, "four_phonon_percent_of_heat_carrying_phonons_scattering": 4, "tunnelling_percent_of_conductivity": 6}, "structure": {"origin_choice": 2, "cell": {"a": 10.492}, "sites": [["Ba", "8a", 0.125, 0.125, 0.125], ["La", "16d", 0.5, 0.5, 0.5], ["O", "32e", 0.2679, 0.2679, 0.2679]], "relaxed_in": "r²SCAN", "starting_structure": "a calculated one from the Materials Project"}, "ground_state": {"method": "r²SCAN", "program": "dft", "energy_above_hull_meV_per_atom": 22, "magnetic_order": "none"}, "notes_on_the_results": {"notes": ["The conductivity would be 4% higher without four-phonon scattering, and 1% lower in the relaxation-time approximation.", "Our own correction for the longest sound waves, which phono3py's mesh samples poorly, gives 13% of the conductivity.", "Tunnelling isn't calculated again for the mean values without four-phonon scattering, with one isotope of each element and in grains, but is held at 0.40 W/(m K).", "By the fitted force constants, the lowest optical mode at Γ is 68 cm⁻¹, with 95% of its kinetic energy on La; and the lowest mode of the waves that double the cell, at L, is 46 cm⁻¹, moving the atoms mostly across the wavevector, with 66% of its kinetic energy on La, 21% on Ba and 13% on O.", "A separate calculation of its harmonic spectrum, by frozen waves, found no imaginary mode at its own wavevectors.", "The remaining notes are on the crystal's structure and ground state.", "The crystal lies 22 meV per atom above another structure of this formula, one from the Materials Project in space group Pnma."]}, "run_times": {"this_property": ["Drawing of randomly displaced supercells: 1 s on 4 vCPUs (AMD EPYC).", "r²SCAN single point, 32 runs: from 19 s (42 atoms, 4 k-points) to 33 s (70 atoms, 2 k-points) on 4 vCPUs (AMD EPYC), summing to 13 min.", "r²SCAN single point, 16 runs: from 9 s (42 atoms, 9 k-points) to 27 s (70 atoms, 2×2×2 k-mesh) on 16 vCPUs (AMD EPYC), summing to 4.1 min.", "r²SCAN DFPT permittivity and Born charges with their ground state (14 atoms, 3×3×3 k-mesh, further k-points of its own for the field's response): 31 s on 4 vCPUs (AMD EPYC).", "phono3py and FourPhonon, phonon Boltzmann transport with three-phonon scattering and randomly sampled four-phonon processes, after a fit of force constants to given forces (14 atoms, 729 three-phonon q-points): 96 s on 16 vCPUs (AMD EPYC).", "Together these used 2.4 vCPU-hours."]}}